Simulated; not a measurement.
{"formula": "MnRu2Ir5", "space_group": "I4/mmm", "property": "relaxed structure and formation energy", "method": {"name": "r²SCAN", "program": "dft", "known_error": "On magnetic metals in our tests, it missed measured formation enthalpies by 0.08 eV per atom and volumes by 2% on average. Its competing phases and elements may have used any of our builds. Put on one zero, their energies agreed within 0.13 meV per atom in nine of ten, but about one magnetic run in fifty ended in another state."}, "notes": ["A learned potential took the relaxation's first steps, and DFT finished it. No distortion of lower symmetry was looked for, except any that an order of spins or orbitals brings, so the crystal may be unstable against one.", "The values with spin–orbit coupling rest on a further run, with no atom moved and the spins started along c. All the others leave it out.", "The hull is built from a list of measured and predicted phases of these elements, in the same method. Most of those were relaxed by a learned potential and then loosely by DFT, which in a few left the potential's cell as it was.", "In our tests the cohesive energies of 22 transition metals missed by 0.4 eV per atom on average, and a compound carries its elements' errors in proportion.", "The states at the Fermi level are averaged over about 0.1 eV.", "A label such as Ir1 counts that element's sites, in the structure's order.", "The formation energy is relative to antiferromagnetic δ-Mn (lower in r²SCAN than its usual form), hcp Ru and fcc Ir.", "Our list of phases has no other structure of this formula, so none was compared.", "r²SCAN can give a metal moments that are too large, or that the real one lacks, and can choose the wrong order."], "values": {"formation_energy_eV_per_atom": -0.139, "energy_above_hull_meV_per_atom": 14, "cohesive_energy_eV_per_atom": 6.57, "band_gap_eV": 0.0, "states_at_fermi_level_per_eV_per_atom": 0.78, "unenhanced_sommerfeld_coefficient_mJ_per_K2_per_mol_of_atoms": 1.85, "density_g_per_cm3": 18.18, "volume_Å3_per_atom": 13.91, "magnetic_order": "ferromagnetic", "kind_of_order_is_decided_in_this_method": true, "net_moment_μB_per_formula_unit": 2.48, "formation_energy_with_spin_orbit_eV_per_atom": -0.145, "band_gap_with_spin_orbit_eV": 0.0, "states_at_fermi_level_with_spin_orbit_per_eV_per_atom": 0.8, "dimensions_of_bonding": 3, "is_polar": false, "nearest_neighbours_Å": {"Ru–Ir": 2.67, "Mn–Ir": 2.69}, "neighbours": {"Mn": "12 Ir (4 at 2.69 and 8 at 2.72 Å) [cuboctahedron]", "Ru": "8 Ir (4 at 2.67 and 4 at 2.69 Å) and 4 Ru at 2.69 Å [cuboctahedron]", "Ir1": "4 Mn at 2.69 Å and 8 Ir at 2.72 Å [cuboctahedron]", "Ir2": "4 Ru (2 at 2.67 and 2 at 2.69 Å), 6 Ir (4 at 2.69 and 2 at 2.72 Å) and 2 Mn at 2.72 Å [cuboctahedron]"}, "shortest_distances_of_other_pairs_Å": {"Mn–Mn": 3.81, "Mn–Ru": 3.82}, "lowest_mixture_of_other_formulas": [{"formula": "RuIr", "space_group": "Pmma", "share_of_atoms": 0.5, "formation_energy_eV_per_atom": -0.052, "structure_is_from": "our own calculations"}, {"formula": "MnIr7", "space_group": "Fm-3m", "share_of_atoms": 0.333, "formation_energy_eV_per_atom": -0.144, "structure_is_from": "Alexandria"}, {"formula": "MnIr", "space_group": "P4/mmm", "share_of_atoms": 0.167, "formation_energy_eV_per_atom": -0.471, "structure_is_by_analogy": true}], "energy_above_that_mixture_meV_per_atom": 14}, "structure": {"cell": {"a": 3.808, "c": 15.34}, "sites": [["Mn", "2a", 0, 0, 0], ["Ru", "4e", 0, 0, 0.2491], ["Ir", "2b", 0, 0, 0.5], ["Ir", "8g", 0, 0.5, 0.127]], "relaxed_in": "r²SCAN", "before_relaxation": {"source": "a calculated one from the Alexandria database", "space_group": "I4/mmm", "cell": {"a": 3.835, "c": 15.382}, "sites": [["Mn", "2a", 0, 0, 0], ["Ru", "4e", 0, 0, 0.249], ["Ir", "2b", 0, 0, 0.5], ["Ir", "8g", 0, 0.5, 0.1258]]}}, "run_times": {"relaxation_and_ground_state": ["The learned potential PET-OMat, first guess at the structure, which DFT may not use (8 atoms): 8 s on 4 vCPUs (AMD EPYC).", "r²SCAN single point, 5 runs (spin-polarised): from 8 s (8 atoms, 72 k-points) to 25 s (8 atoms, 800 k-points) on 4 vCPUs (AMD EPYC), summing to 84 s.", "r²SCAN single point, 4 runs (spin-polarised): from 12 s (16 atoms, 200 k-points, light settings) to 29 s (32 atoms, 100 k-points, light settings) on 16 vCPUs (AMD EPYC), summing to 75 s.", "r²SCAN relaxation, 2 runs (spin-polarised, 5 steps): 12 s (8 atoms, 400 k-points) and 13 s (16 atoms, 196 k-points) on 16 vCPUs (AMD EPYC).", "r²SCAN single point with band energies (8 atoms, 800 k-points, bands at 172 k-points, spin-polarised): 14 s on 16 vCPUs (AMD EPYC).", "r²SCAN single point with density of states (8 atoms, 243 k-points, 1,944-point k-mesh for the density of states, spin-polarised): 15 s on 16 vCPUs (AMD EPYC).", "r²SCAN+SOC single point with density of states (8 atoms, 243 k-points, 1,944-point k-mesh for the density of states): 30 s on 16 vCPUs (AMD EPYC).", "Together these used 49 vCPU-minutes."]}}